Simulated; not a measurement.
{"formula": "AgInS2", "space_group": "R-3m", "property": "point defect", "of": {"defect": "Sn on In's site"}, "method": {"name": "r²SCAN supercell at one k-point, searched from several starting structures in PBEsol, corrected for its size, and set against HSE06's band edges", "program": "VASP 6.6.1, with our DFT code for the band edges and the permittivity, and pydefect 0.10.1 for the correction", "known_error": "Twenty donors' levels were 0.15 eV from measured ones on average, but the seven deeper than 0.1 eV were 0.4 off and the worst 1.4; formation energies were 0.5 eV off for Schottky and Frenkel pairs, nearly all in halides, and a like calculation of neutral oxygen vacancies was 0.8 eV off."}, "notes": ["Charges from +1 to −1 were calculated, in a supercell of 48 atoms whose images lie 10.2 Å apart. There, at one mean-value k-point, away from Γ, VASP relaxed eight defect structures with PBEsol, and then, with r²SCAN, the best at each charge that the defect held. A relaxation stops, often at its first step in the second functional, once it is predicted to gain under 4 meV more in the first or 8 meV in the second, and that gain is counted. One that runs out of steps may have up to 50 meV left. The size correction (after Kumagai and Oba) uses a static permittivity of 17 to 28 by axis. Across a direct gap of only 0.43 eV that permittivity may be too large, and so the correction too small.", "Only the nearest neighbours are listed, so longer bonds may be left out.", "The remaining notes are on the crystal's structure and ground state.", "The measured crystal that matches it was made under high pressure, and may be only metastable at normal pressure.", "A real form can lie above another if it is made at high pressure or temperature. DFT can also misrank two forms, as r²SCAN puts rutile above anatase, and hcp Co above bcc.", "r²SCAN puts Cu's and Ag's filled d levels too high, so such a compound's gap is typically 0.6 to 1.1 eV too narrow, and can close."], "caution": "Some of these results are doubtful; see the notes after them.", "structure": {"cell": {"a": 3.787, "c": 19.266}, "sites": [["Ag", "3a", 0, 0, 0], ["In", "3b", 0, 0, 0.5], ["S", "6c", 0, 0, 0.2442]], "relaxed_in": "r²SCAN", "starting_structure": "a calculated one from the Materials Project"}, "values": {"host_band_gap_eV": 0.91, "stable_charges": [1, 0], "further_charges_may_be_stable": true, "transition_levels": [{"charges": "+1/0", "above_valence_band_eV": null, "below_conduction_band_eV": null}], "formation_energy_with_fermi_level_at_valence_band_top_eV": {"+1": -0.59, "0": null}, "formation_energy_with_fermi_level_in_mid_gap_eV": -0.14, "growth_for_these_energies": {"favours_the_defect": "most", "chemical_potentials_from_elements_at_0_K_eV": {"Sn": -1.0, "In": -1.43}, "in_equilibrium_with": ["the phases into which the crystal would decompose, in its place", "elemental Ag", "solid AgInSnS₄ from the Materials Project"]}}, "ground_state": {"method": "r²SCAN", "program": "our DFT code", "energy_above_hull_meV_per_atom": 44, "magnetic_order": "none"}, "notes_on_the_results": {"notes": ["Aligned by the mean electrostatic potential, HSE06's valence-band top lies 0.45 eV below r²SCAN's, and its conduction-band bottom 0.07 eV above r²SCAN's, whose gap is 0.38 eV with the supercell's settings. Unless it is said below, a deep level stays put while those edges move, so its depth changes by that edge's shift.", "The level (+1/0) isn't settled: at a charge of 0, not every starting structure settled in the search for a distortion that traps its electron. It isn't known whether the defect can turn negative.", "At a charge of +1, it has 6 S at 2.60 Å, where In had 6 S at 2.65 Å.", "These energies put the crystal 13 meV per atom above its competing phases of other formulas, which is within the functional's error, so it is taken as level with them, which narrows the chemical potentials' range or fixes them.", "These further numbers aren't settled. With a calculated band mass of 0.43 free-electron masses, a hydrogen-like model would bind the electron at a charge of 0 by roughly 0.01 eV.", "These numbers aren't settled, and are only for information. With the Fermi level at the valence-band top, the formation energy came out at 0.31 eV or less at a charge of 0. A bound isn't a run's energy, but that of the next charge with a weakly bound carrier added.", "With the Fermi level at the valence-band top, the formation energy is 1.26 eV at a charge of −1. By these runs that charge is never stable, and in a larger cell the defect may not keep it.", "With the Fermi level less than 0.59 eV above the valence-band top its energy is below zero, so it would form until it had pushed the Fermi level back.", "The remaining notes are on the crystal's structure and ground state.", "The crystal lies 44 meV per atom above another structure of this formula, a measured one (COD 1509402) in space group I-42d."]}, "run_times": {"this_property": ["Our DFT code, r²SCAN single point (4 atoms, 108 k-points): 2 s on 4 vCPUs (AMD EPYC).", "Our DFT code, HSE06 single point with band energies (4 atoms, 196 k-points, bands at 2 k-points): 20 s on 16 vCPUs (AMD EPYC).", "Our DFT code, HSE06 single point (4 atoms, 196 k-points): 10 s on 16 vCPUs (AMD EPYC).", "Our DFT code, r²SCAN single point with band energies (4 atoms, 256 k-points, bands at 4 k-points): 3 s on 4 vCPUs (AMD EPYC).", "Our DFT code, r²SCAN DFPT Γ-point phonons, permittivity and Born charges with their ground state (4 atoms, 500 k-points, 2,916-point k-mesh for the density and further k-points of its own for the field's response): 32 s on 16 vCPUs (AMD EPYC).", "pydefect, finite-size charge corrections, 8 runs: 2 to 3 s each on 4 vCPUs, summing to 18 s.", "Its runs, timed or not, include those on the perfect crystal, and any on an element, but not those behind its hull of competing phases."]}}